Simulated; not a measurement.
{"formula": "Y2CoIn8", "space_group": "P4/mmm", "property": "phonon-limited electrical resistivity", "method": {"name": "An attempt at harmonic phonons and their coupling to the electrons by linear response in r²SCAN, without spin–orbit coupling, and then at the Boltzmann equation, whose result our own script scales to the converged plasma energy", "program": "dft", "known_error": "In our tests it gave 0.35 to 1.6 times the measured resistivities of 37 compounds, and typically 0.85 times."}, "notes": ["The DFT code relaxed the crystal again in r²SCAN, where its volume is the same. Linear response gave its harmonic phonons and their coupling to the electrons, on a mesh that stands for a supercell 12 Å wide. The electrons' smearing of 0.4 eV, with which the phonons were calculated, can hide a weak charge-density wave. For the sums over the Fermi surface, the phonons and their coupling were interpolated onto a much denser mesh."], "caution": "Some of these results are doubtful; see the notes after them.", "structure": {"cell": {"a": 4.566, "c": 12.095}, "sites": [["Y", "2g", 0, 0, 0.3067], ["Co", "1a", 0, 0, 0], ["In", "2e", 0, 0.5, 0.5], ["In", "2h", 0.5, 0.5, 0.3061], ["In", "4i", 0, 0.5, 0.1184]], "relaxed_in": "r²SCAN", "starting_structure": "a calculated one from the Materials Project"}, "values": {"resistivity_300K_microohm_cm": null}, "ground_state": {"method": "r²SCAN", "program": "dft", "energy_above_hull_meV_per_atom": 0, "magnetic_order": "antiferromagnetic", "kind_of_order_is_decided_in_this_method": false}, "notes_on_the_results": {"notes": ["No value is given. The ground state has moments, which a run in PBEsol didn't keep, and this calculation is of the crystal without them.", "The run's numbers follow all the same. They may be far off.", "By the Boltzmann equation, phonons give a perfect crystal 17.8 μΩ cm at 300 K, as the inverse of its mean conductivity. It is 14.2 in the plane of a and b, and 36.3 along c.", "Carriers, in r²SCAN: a plasma energy of 4.61 eV, 0.40 states per eV per atom at the Fermi level, and a root mean square speed of 0.68 × 10⁶ m/s. The plasma energy is a root mean square over directions. It is 5.18 in the plane of a and b, and 3.19 along c. The density of states is averaged over much less than 0.1 eV, and a mean over that range differs from it.", "Scattering: λ = 0.31, and λ_tr = 0.33 with each collision counted by how much it turns the current. Half of λ_tr comes from phonons under 12.3 meV. The lifetime, by Drude's formula, is 12.9 fs.", "In μΩ cm, the resistivity is 1207 λ_tr over the square of the plasma energy in eV, times 0.98 for how fully 300 K excites the phonons, and times 0.98 for the rest: the current favours the states that scatter least, and the bands change within kT of the Fermi level. With only the temperature and the phonons' excitation changed, as in Ziman's formula, it rises by 0.350% per K at 300 K, and falls to 3.4 μΩ cm at 77 K, where that formula errs high. Half of the resistivity at 77 K comes from phonons under 11.3 meV.", "The mean free path, weighted by the current, is 9.81 nm. A square wire 8 nm wide along a, the best of three directions at right angles, would have 27.4 μΩ cm, if its walls scatter every electron diffusely. Wires in other directions may differ: in our two tests on cubic metals, they gave up to 7% more in NiAl, and about twice as much in ReO₃.", "By Drude's formula, the resistivity is scaled from the plasma energy on the Fermi surface's mesh to the converged one. The mean free path isn't scaled, and its change with the mesh isn't given. With an eighth of the points on the mesh for the Fermi surface, the resistivity comes out 4% higher, and changes by up to 6% along single directions, and the wire's differs by under 1%. That is usually mostly the coarser mesh's own error, and no error bar. The full mesh's density of states is within 3% of the converged one. The phonons' own mesh wasn't refined. The phonons were calculated directly at none of the wavevectors that would double the primitive cell, so an instability there could be missed.", "The remaining notes are on the crystal's structure and ground state.", "The magnetic order is undecided, since the lowest states are too close to rank with confidence. Only some starts reach its moments, and DFT often gives such a metal moments that the real one lacks, so this one's may not be real."]}, "run_times": {"this_property": ["r²SCAN single point, 2 runs (11 atoms): 9 s (36 k-points) and 28 s (384 k-points) on 4 vCPUs (AMD EPYC).", "r²SCAN relaxation (11 atoms, 144 k-points, 2 steps): 8 s on 16 vCPUs (AMD EPYC).", "r²SCAN DFPT electron–phonon coupling with its ground state, Boltzmann resistivity and Eliashberg equations (11 atoms, 243 k-points, 9-point q-mesh, 4,608-point fine k- and q-mesh): 1.7 h on 60 vCPUs (Intel Xeon).", "Together these used 103 vCPU-hours."]}}